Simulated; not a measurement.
{"formula": "VCoRu2", "space_group": "P4/mmm", "property": "Bader charges", "method": {"name": "r²SCAN, with Bader's analysis of the density", "program": "our DFT code", "known_error": "In our tests on over 100 crystals, our DFT code's and VASP's mean charges of an element differed by 0.01 e in the median, and by about 0.3 e at most, in perchlorates, where our DFT code's match a calculation with all the electrons."}, "notes": ["A Bader charge is not an oxidation state: in a salt it's usually smaller, and in an alloy it also counts how the atoms share the space.", "Our own script averages the atoms' charges, and gives any maximum of the density on a bond between two like atoms of a non-metal or metalloid to those atoms.", "Electrons between the atoms, as in an electride, count as an atom's unless the density has a maximum there.", "The remaining notes are on the crystal's structure and ground state.", "r²SCAN puts the magnetic metals Cr, Fe and Co too low in energy beside many of their compounds, so one that has been made can seem unstable, most of all where that element is among its competing phases.", "r²SCAN can give a metal moments that are too large, or that the real one lacks, and can choose the wrong order."], "caution": "The crystal's structure or ground state is in some doubt; see the notes after the results.", "values": {"mean_charges_e": {"V": 1.17, "Co": -0.12, "Ru": -0.52}, "mean_basin_volumes_Å3": {"V": 9.0, "Co": 11.2, "Ru": 15.2}}, "structure": {"cell": {"a": 3.746, "c": 3.604}, "sites": [["V", "1a", 0, 0, 0], ["Co", "1c", 0.5, 0.5, 0], ["Ru", "2e", 0, 0.5, 0.5]], "relaxed_in": "r²SCAN", "starting_structure": "a calculated one from the Alexandria database"}, "ground_state": {"method": "r²SCAN", "program": "our DFT code", "energy_above_hull_meV_per_atom": 117, "magnetic_order": "antiferromagnetic"}, "notes_on_the_results": {"notes": ["The remaining notes are on the crystal's structure and ground state.", "Another structure of this formula, one built by analogy in space group Fm-3m, lies 20 meV per atom below the crystal.", "In its magnetic order, a distortion strains the crystal by up to 0.6%, which is averaged out in the structure that is given."]}, "run_times": {"this_property": ["Our DFT code, r²SCAN single point with Bader charges (8 atoms, 2,156 k-points, spin-polarised): 84 s on 16 vCPUs (Intel Xeon)."]}}